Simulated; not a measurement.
{"formula": "Ba4Zn4N", "space_group": "I4/mmm", "property": "Bader charges", "method": {"name": "r²SCAN, with Bader's analysis of the density", "program": "our DFT code", "known_error": "In our tests on over 100 crystals, our DFT code's and VASP's mean charges of an element differed by 0.01 e in the median, and by about 0.3 e at most, in perchlorates, where our DFT code's match a calculation with all the electrons."}, "notes": ["Sites are numbered by element in the order of the structure's list, and are given only where an element's atoms differ by 0.05 e or more.", "A Bader charge is not an oxidation state: in a salt it's usually smaller, and in an alloy it also counts how the atoms share the space.", "Our own script averages the atoms' charges, and gives any maximum of the density on a bond between two like atoms of a non-metal or metalloid to those atoms.", "Electrons between the atoms, as in an electride, count as an atom's unless the density has a maximum there."], "structure": {"cell": {"a": 7.911, "c": 8.689}, "sites": [["Ba", "8h", 0.2486, 0.2486, 0], ["Zn", "4d", 0, 0.5, 0.25], ["Zn", "4e", 0, 0, 0.2249], ["N", "2a", 0, 0, 0]], "relaxed_in": "r²SCAN", "starting_structure": "a calculated one, made by putting other elements into a structure from the Materials Project or the Crystallography Open Database and relaxing it with the learned potential PET-OMat"}, "values": {"mean_charges_e": {"Ba": 1.14, "Zn": -0.72, "N": -1.69}, "charges_of_unlike_sites_e": {"Zn1": -1.02, "Zn2": -0.42}, "mean_basin_volumes_Å3": {"Ba": 30.2, "Zn": 33.8, "N": 15.8}}, "ground_state": {"method": "r²SCAN", "program": "our DFT code", "energy_above_hull_meV_per_atom": 79, "magnetic_order": "none"}, "run_times": {"this_property": ["Our DFT code, r²SCAN single point with Bader charges (9 atoms, 7×7×7 k-mesh): 21 s on 4 vCPUs (AMD EPYC)."]}}